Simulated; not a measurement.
{"formula": "V2Rh3Ge", "space_group": "Cmmm", "property": "magnetocrystalline anisotropy and orbital moments", "method": {"name": "r²SCAN with spin–orbit coupling, in the projected form, by second variation, summed by tetrahedra", "program": "dft", "known_error": "On 20 ferromagnetic metals in our tests, given their measured structures and orders, it had the measured easy direction for 16 and the anisotropy constant within a factor of two for 10, but another order can reverse its sign. r²SCAN has no unique form for spins that can tilt. On 60 random magnets with small cells, in the DFT code but with smearing, older PAW data and coarser k-meshes, the spin–orbit part in its multicollinear form, which we trust less, differed from the projected form's by a median of 21%, and had the other sign for 6. In the projected form, second variation came within 10% of self-consistent runs for 56 of the 58 of those that had both."}, "notes": ["The anisotropy is for 0 K, and includes the dipolar energy. We haven't tested the orbital moments against measurements.", "The remaining notes are on the crystal's structure and ground state.", "r²SCAN can give a metal moments that are too large, or that the real one lacks, and can choose the wrong order."], "caution": "The crystal's structure or ground state is in some doubt; see the notes after the results.", "structure": {"cell": {"a": 3.922, "b": 11.9, "c": 7.035}, "sites": [["V", "2a", 0, 0, 0], ["V", "2d", 0, 0, 0.5], ["V", "4i", 0, 0.3293, 0], ["Rh", "4l", 0, 0.5, 0.2452], ["Rh", "8n", 0, 0.1678, 0.2635], ["Ge", "4j", 0, 0.3443, 0.5]], "relaxed_in": "r²SCAN", "starting_structure": "a calculated one from the Alexandria database"}, "values": {"anisotropy_constant_MJ_per_m3": 0.16, "anisotropy_energy_meV_per_magnetic_atom": 0.042, "easy_axis": "b", "hard_axis": "c", "direction_is_clear_of_the_k_point_error": true, "spin_magnetisation_T": 0.1, "orbital_moments_μB": {"spins along b": {"V1": -0.006, "V2": -0.005, "V3": -0.004, "Rh1": -0.005, "Rh2": 0.003}, "spins along a": {"V1": 0.001, "V2": 0.006, "V3": -0.004, "Rh1": 0.0, "Rh2": 0.002}}}, "ground_state": {"method": "r²SCAN", "program": "dft", "energy_above_hull_meV_per_atom": 62, "magnetic_order": "ferrimagnetic", "kind_of_order_is_decided_in_this_method": false}, "notes_on_the_results": {"notes": ["In the calculated order, spins are parallel out to 2.72 Å, and opposed in all of the V1–V3 pairs at 2.82 Å and in none of the V1–V2 pairs at 3.52 Å. An element's sites are numbered as they come in the structure. The real crystal's pattern can be another.", "Spin–orbit coupling is added to the collinear state by second variation. In r²SCAN the spin moments within atomic spheres are V1 1.38, V2 1.28, V3 −0.76, Rh1 0.03, Rh2 0.03 μB.", "The easiest direction is b. Spins along a cost 0.042 meV per magnetic atom more, and along c, the hardest, 0.061. The barrier between the first two is K = 0.164 MJ/m³, to within about 0.022 from the k-points and how they are summed.", "In meV per magnetic atom, the energy along a less that along b is made of +0.046 from spin–orbit coupling in second variation with smearing, +0.001 from removing the smearing and −0.006 from the dipolar fields between the atoms (without a sample's shape). Half the change in each element's spin–orbit energy is V +0.017, Rh +0.028, Ge +0.000. That splits what two elements cause together equally between them, and would add up to the first part if second order were exact.", "Orbital moments are means over a site's atoms, projected on orthogonalised (Löwdin) atomic orbitals, in second variation, and positive where parallel to the atom's spin.", "The anisotropy field 2|K|/M would be 3.95 T and the hardness 4.34, but no field, magnetic hardness or energy product is given as a value where μ₀M is under 0.2 T.", "The dipolar part is summed over the spin density of the run without spin–orbit coupling. It leaves out each atom's field on itself, taking an atom to be all the points that lie nearest to it.", "In its projected form, r²SCAN sees the spin density only along the direction that is being tested, so a tilt of the spins away from that direction has no exchange field.", "The finest k-mesh has 2,400 points. The directions' energies are summed on it by tetrahedra, which have no smearing but converge more slowly with the k-mesh. The density, the spin and orbital moments and the elements' shares have a Gaussian smearing of 0.1 eV. The PAW data and the cutoff, of 495 eV, are the defaults of the DFT code.", "The remaining notes are on the crystal's structure and ground state.", "The magnetic order is undecided, since the lowest states are too close to rank with confidence."]}, "run_times": {"this_property": ["r²SCAN single point (12 atoms, 300 k-points, spin-polarised): 19 s on 8 vCPUs (Intel Xeon).", "NumPy and SciPy, dipolar sum over the spin density: 4 s on 8 vCPUs (Intel Xeon).", "r²SCAN single point with force-theorem magnetic anisotropy, continued from the converged state (12 atoms, 300 k-points, 2,400-point k-mesh for the non-self-consistent bands, spin-polarised): 3.4 min on 8 vCPUs (Intel Xeon).", "Together these used 30 vCPU-minutes."]}}